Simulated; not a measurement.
{"formula": "Ca6N3I2Cl", "space_group": "P-3m1", "property": "effective masses", "method": {"name": "r²SCAN without spin–orbit coupling or phonons, as the bare bands' conductivity masses, averaged over each edge's carriers at 300 K", "program": "The DFT code and BoltzTraP2 26.3.1", "known_error": "We have no test on bands as narrow as its holes', whose masses depend strongly on the functional, and whose real carriers often hop as small polarons, while in our tests the electrons' masses of 12 semiconductors were 8% off HSE06's."}, "notes": ["A carrier's mass is the harmonic mean over directions.", "The distance to the next band is the least at one k-point, among the states within 0.1 eV of the edge.", "Spin–orbit coupling on its heavy atoms can change the masses markedly.", "Spin–orbit coupling splits a degenerate valence top, and can make the holes' density-of-states mass lighter.", "The remaining notes are on the crystal's structure and ground state.", "The gap in r²SCAN is typically 20 to 30% too narrow, by our tests.", "With spin–orbit coupling a gap in r²SCAN is usually too narrow, so it needn't be nearer the real one than the gap without."], "structure": {"cell": {"a": 3.757, "c": 21.087}, "sites": [["Ca", "2c", 0, 0, 0.2895], ["Ca", "2d", "1/3", "2/3", 0.0569], ["Ca", "2d", "1/3", "2/3", 0.5965], ["N", "1a", 0, 0, 0], ["N", "2d", "1/3", "2/3", 0.3466], ["I", "2d", "1/3", "2/3", 0.8268], ["Cl", "1b", 0, 0, 0.5]], "relaxed_in": "r²SCAN", "starting_structure": "a calculated one, made by putting other elements into a structure from the Materials Project or the Crystallography Open Database and relaxing it with the learned potential PET-OMat"}, "values": {"electron_mass_mₑ": 0.63, "electron_masses_by_direction_mₑ": {"in the ab plane": 0.59, "along c": 0.74}, "electron_density_of_states_mass_mₑ": 1.5, "effective_density_of_conduction_states_at_300_K_per_cm3": 4.5e+19, "conduction_bottom_at": "M", "distance_to_the_next_conduction_band_eV": 0.07, "hole_mass_mₑ": 3.7, "hole_masses_by_direction_mₑ": {"in the ab plane": 2.6, "along c": 21}, "hole_density_of_states_mass_mₑ": 4.3, "effective_density_of_valence_states_at_300_K_per_cm3": 2.3e+20, "valence_top_at": "Γ", "distance_to_the_next_valence_band_eV": 0.0}, "ground_state": {"method": "r²SCAN", "program": "dft", "energy_above_hull_meV_per_atom": 9, "magnetic_order": "none"}, "notes_on_the_results": {"notes": ["Two bands meet at the valence top, to within 5 meV."]}, "run_times": {"this_property": ["r²SCAN single point with band energies, 2 runs (12 atoms, 36 k-points): 8 s (bands at 32 k-points) and 16 s (bands at 38 k-points) on 4 vCPUs (AMD EPYC).", "r²SCAN single point with band energies, 4 runs (12 atoms, 36 k-points): from 8 s (bands at 115 k-points) to 20 s (bands at 197 k-points) on 16 vCPUs, summing to 54 s.", "BoltzTraP2, band interpolation and Boltzmann transport (12 atoms, 9 bands, 346 irreducible k-points): 20 s on 4 vCPUs (Intel Xeon).", "Together these used 17 vCPU-minutes."]}}